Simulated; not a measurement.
{"formula": "Bi2ZnO4", "space_group": "C2/m", "property": "one free layer's structure and bands, and the energy to peel it off the crystal", "method": {"name": "r²SCAN+rVV10, with HSE06 for the gap that is marked so", "program": "dft", "known_error": "In our tests its exfoliation energies lay within the wide scatter of measurements for three crystals and 35% under the one measurement for a fourth, the gaps of 11 monolayers were on average a fifth narrower than tunnelling spectra give on a substrate (which itself narrows them), and the ionisation energies of three dichalcogenides were within 0.15 eV of the usual values on a substrate, so that with the narrow gaps their affinities came out 0.4 to 0.6 eV too large, while wide-gap BN's ionisation energy was 1.5 eV too small. Those tests were all without HSE06."}, "notes": ["Here k is in the reciprocal vectors of the layer's cell.", "The layer's other figures leave out spin–orbit coupling.", "The layer was relaxed with about 14 Å of vacuum between its images, keeping its symmetry, and wasn't tested for distortions or unstable vibrations. Its cell is converged to about 0.3% by its stress, with any steps made between relaxations in fixed cells.", "The space group and the ground state are the bulk crystal's, as are the sizes of the errors in the later notes, though their warnings about the method hold for the layer too.", "The remaining notes are on the crystal's structure and ground state.", "The gap of an oxide of Zn, Cd, In or tetravalent Sn in r²SCAN+rVV10 is often half the real one.", "With spin–orbit coupling a gap in r²SCAN+rVV10 is usually too narrow, so it needn't be nearer the real one than the gap without."], "caution": "Some of these results are doubtful; see the notes after them.", "structure": {"free_layer": {"layer_group_in_its_standard_setting": "c2/m11", "cell": {"a": 3.377, "b": 5.318, "gamma": 108.51}, "columns": ["element", "x", "y", "height_Å"], "atoms": [["Bi", 0.72, 0.44, -1.626], ["Bi", 0.28, 0.5601, 1.626], ["Zn", 0.0, 0.0, 0.0], ["O", 0.082, 0.1639, -1.779], ["O", 0.3558, 0.7115, -0.353], ["O", 0.6442, 0.2885, 0.353], ["O", 0.918, 0.8361, 1.779]], "relaxed_in": "r²SCAN+rVV10"}, "bulk_crystal": {"cell": {"a": 10.201, "b": 3.371, "c": 13.038, "beta": 112.34}, "sites": [["Bi", "4i", 0.2123, 0, 0.3657], ["Bi", "4i", 0.3422, 0, 0.1346], ["Zn", "2a", 0, 0, 0], ["Zn", "2c", 0, 0, 0.5], ["O", "4i", 0.0098, 0, 0.8529], ["O", "4i", 0.1547, 0, 0.6522], ["O", "4i", 0.3411, 0, 0.9696], ["O", "4i", 0.3744, 0, 0.53]], "relaxed_in": "r²SCAN+rVV10", "starting_structure": "a guess, made by putting other elements into a structure that a learned potential had relaxed, and scaling its cell"}}, "values": {"exfoliation_energy_meV_per_Å2": 34.6, "exfoliation_energy_meV_per_atom": 85, "layer_band_gap_eV": 2.69, "layer_gap_is_direct": true, "layer_valence_top_at": "k = (0, 0.5)", "layer_conduction_bottom_at": "k = (0, 0.5)", "layer_band_gap_hse06_eV": 3.54, "layer_band_gap_with_spin_orbit_eV": 2.46, "layer_ionisation_energy_eV": 5.03, "layer_electron_affinity_eV": 2.34, "layer_magnetic_order": "none", "layer_thickness_between_outermost_nuclei_Å": 3.56, "layer_strain_when_freed_percent": {"least": -1.1, "greatest": 0.2}, "layer_spacing_in_the_crystal_Å": 6.03, "shortest_contact_between_layers_Å": 2.89}, "ground_state": {"method": "r²SCAN+rVV10", "program": "dft", "energy_above_hull_meV_per_atom": 84, "magnetic_order": "none"}, "notes_on_the_results": {"notes": ["Where the edges lie is less sure than the gap, since other valleys may come close.", "In HSE06, by the DFT code, at the same positions and without spin–orbit coupling, the layer's gap is 3.54 eV, direct or nearly so. The crystal's gap in HSE06 is 2.91 eV.", "In the DFT code's r²SCAN+rVV10, the layer's gap is 2.46 eV with spin–orbit coupling and 2.69 eV without.", "The shortest contact between the crystal's layers is Bi–O, which may be partly a chemical bond, unlike those in the van der Waals crystals of our tests.", "The remaining notes are on the crystal's structure and ground state.", "The crystal's relaxation moved far from the starting structure.", "Another structure of this formula, one built by analogy with a form of ZnSb₂O₄, in space group P4_2/mbc, lies 30 meV per atom below the crystal."]}, "run_times": {"this_property": ["r²SCAN+rVV10 single point, 43 runs (14 atoms, 147 k-points): 9 to 17 s each on 16 vCPUs, summing to 8.9 min.", "r²SCAN+rVV10 single point, 4 runs (7 atoms, cell with vacuum): from 6 s (24 k-points) to 10 s (49 k-points) on 4 vCPUs, summing to 33 s.", "r²SCAN+rVV10 relaxation in a fixed cell, 8 runs (7 atoms, 49 k-points, cell with vacuum): from 5 s to 7 s (both of those: 5 steps) on 16 vCPUs (AMD EPYC), summing to 50 s.", "r²SCAN+rVV10 single point with band energies, 2 runs (7 atoms, bands at 61 k-points, cell with vacuum): 5 s (49 k-points) and 5 s (40 k-points) on 16 vCPUs (AMD EPYC).", "r²SCAN+rVV10 single point with band energies, 2 runs (7 atoms, bands at 10 k-points, cell with vacuum): 11 s (49 k-points) and 11 s (40 k-points) on 4 vCPUs (Intel Xeon).", "HSE06 single point with band energies, 2 runs: 16 s (7 atoms, 54 k-points, bands at 2 k-points) and 26 s (14 atoms, 64 k-points, bands at 3 k-points) on 16 vCPUs (AMD EPYC).", "r²SCAN+rVV10+SOC single point with band energies, 2 runs (7 atoms, 24 k-points, cell with vacuum): 8 s (bands at 10 k-points) and 11 s (with a search for the band edges over many further k-points) on 16 vCPUs (AMD EPYC).", "Together these used 3.0 vCPU-hours."]}}